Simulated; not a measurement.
{"formula": "La5Pb3", "space_group": "P6_3/mcm", "property": "surface energy and work function", "of": {"face": "(1 0 -1 0)", "terminations": ["LaPb, with La at 2.20 Å beneath it as cut", "La, with La at 0.61 Å and Pb at 1.02 Å beneath it as cut"]}, "method": {"name": "r²SCAN on a slab", "program": "dft", "known_error": "In our r²SCAN tests on four faces of Fe and Ni, work functions were 0.25 to 1.0 eV too low, and Fe's mean surface energy matched measurement; other magnets' are untested."}, "notes": ["The slab was started in the crystal's magnetic order, and no other was tried at the face.", "The surface stress is rough: in our test on one face of a metal, it went from 0.8 to 1.9 N/m with the mesh and the thickness.", "The moments are sizes, for each element's outermost atoms, however deep those lie. Each is within a sphere whose radius is about 0.4 of its atom's shortest bond, so a change in that bond at the face changes the value by that alone.", "The cut breaks 11.8 La–Pb (3.29 to 3.49 Å) and 5.9 La–La (4.04 Å) bonds per nm², for the two new faces together.", "The slab's two sides differ, so its energy and stress are their means, and any pair of numbers is in the order of the terminations.", "The slab is bare and stoichiometric. A learned potential (PET-OMat) chose its cut and starting positions, from which r²SCAN relaxed it, with its middle held. A reconstruction may have been missed, and no other thickness was tried.", "The values leave out spin–orbit coupling.", "The remaining notes are on the crystal's structure and ground state.", "r²SCAN can give a metal moments that are too large, or that the real one lacks, and can choose the wrong order."], "values": {"mean_surface_energy_J_per_m2": 0.79, "work_function_eV": [2.94, 2.79], "mean_tensile_surface_stress_averaged_over_directions_N_per_m": 0.6, "outer_atoms_move_out_from_slab_middle_A": [{"La": 0.11, "Pb": -0.06}, {"La": -0.21}], "moment_within_spheres_of_topmost_atoms_μB": [{"La": 0.05}, {"La": 0.29}], "their_moment_within_spheres_in_the_crystal_μB": [{"La": 0.21}, {"La": 0.21}]}, "structure": {"cell": {"a": 9.717, "c": 6.962}, "sites": [["La", "4d", "1/3", "2/3", 0], ["La", "6g", 0.2611, 0, 0.25], ["Pb", "6g", 0.6175, 0, 0.25]], "relaxed_in": "r²SCAN", "starting_structure": "a calculated one from the Materials Project", "slab": {"atoms": 32, "thickness_A": 16.8, "surface_cell": {"a": 6.96, "b": 9.72, "gamma": 90.0}}}, "ground_state": {"method": "r²SCAN", "program": "dft", "energy_above_hull_meV_per_atom": 0, "magnetic_order": "ferromagnetic"}, "notes_on_the_results": {"notes": ["Another cut of this face gives 0.85 J/m²."]}, "run_times": {"this_property": ["The learned potential PET-OMat, first guess at the structure, which DFT may not use (16 atoms): 17 s on 4 vCPUs (AMD EPYC).", "The learned potential PET-OMat, screening and relaxations of candidate slabs, 3 runs (at most 96 atoms): from 68 s (1 face) to 4.2 min (12 faces) on 16 vCPUs (AMD EPYC), summing to 6.7 min.", "r²SCAN relaxation in a fixed cell, 5 runs (32 atoms, spin-polarised, cell with vacuum): from 2.6 min to 6.2 min (both of those: 16 k-points, 5 steps) on 16 vCPUs (Intel Xeon), summing to 21 min.", "r²SCAN single point, 8 runs (spin-polarised): from 50 s (16 atoms, 360 k-points) to 5.3 min (32 atoms, 48 k-points, cell with vacuum) on 16 vCPUs, summing to 25 min.", "Together these used 14 vCPU-hours.", "These runs were for 5 cuts of its faces together."]}}